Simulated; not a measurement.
{"reaction": "[Co(SO₄)(H₂O)₅]⁺ ⇌ [Co(SO₄)(OH)(H₂O)₄] + H⁺", "what": "Loss of a proton from Co(III) with 1 × sulfate, at a net charge of +1", "ligand": {"name": "sulfate", "as_a_neutral_molecule": "H₂SO₄", "SMILES_without_its_movable_protons,_and_with_its_donors_numbered": "[O-:1]S([O-:2])(=[O:3])=[O:4]"}, "about": "An equilibrium in water at 25 °C and infinite dilution, of the sort that decides what wet etches, cleans and polishes dissolve and keep in solution. A complex here has one central atom, and is given in its lowest form found, with whatever number of bound waters that has. Ions and ligands are crossed to fill series, so many of these species would really precipitate, polymerise or react further, or form too slowly to be seen, and none of that is considered.", "series": ["Loss of a proton from M(III) with 1 × sulfate, at a net charge of +1", "Loss of a proton from Co(III) with 1 × L, at a net charge of +1", "Loss of a proton from Co(III) with n × sulfate, at a net charge of +3 − 2n", "Loss of a proton from Co(III) with 1 × sulfate, at a net charge of q"], "method": {"solvent": "There are two models of the water, both inside a continuum. The fuller one gives each solute 12 explicit outer waters, beyond any that are bound to its centre. The other has no outer waters. The continuum has no hydrogen bonds, and hydrates small or highly charged ions too weakly, so without outer waters a reaction that neutralises charge is often too favourable by many powers of ten.", "structures": "The learned potential OrbMol-v2, with a cheap continuum and corrections from DFT, searched the number of bound waters, the donors, the protons' places, the shape and the conformation. The lowest forms were then relaxed in B3LYP-D4 by PySCF, in C-PCM water with SMD's radii, with def2-SVP on H to F, def2-TZVP on heavier atoms (less the main groups' f functions), and diffuse functions on N, chalcogens and halogens. They were ranked by their free energy in ωB97M-V, the main method, less 8 kJ/mol for each bound water, which is our estimate of its gain from outer waters. The lowest was given outer waters, as were any close second and any likely form with one or two more bound waters, which may last only among outer ones. The lowest of those was then taken, by that method and the potential's vibrations, or by DFT's own where those were in doubt. It's used in every method. The model with no outer waters uses the form from which that cluster was begun, which needn't be its own lowest. Except under its clusters, a species is described below as it is with no outer waters.", "outer_waters": "The learned potential searched about 250 arrangements of the outer waters on that form, and B3LYP-D4 relaxed the whole of the likeliest cluster in which the solute keeps its protons and ligands. Its vibrations are from one-sided differences of DFT's forces, less the potential's estimate of their anharmonic error. A solute X has the chemical potential of X(H₂O)₁₂, less that of (H₂O)₁₂ at a twelfth of the liquid's concentration. One minimum so stands for the liquid's many arrangements. Bound waters may come off as it relaxes, which leaves more than 12 outer ones, and those further ones are subtracted at water's own chemical potential. The solute's conformation isn't searched again among the waters, so it may keep an inner hydrogen bond that they would really open. A free ligand, or an ion with only water's ligands, usually has the mean of two or three independent searches. Any CCSD(T) value with outer waters is ωB97M-V's, plus what CCSD(T) changes in the reaction without them, in which each proton is for this counted as H₃O⁺ less H₂O. There is none if a species has another form among the waters.", "free_energies": "All methods share the terms for nuclear motion: a rigid rotor with B3LYP-D4's unscaled harmonic vibrations, from differences of its forces, with Grimme's free-rotor entropy for modes under about 100 cm⁻¹. Small imaginary wavenumbers, which waters' nearly free turns often give, count as real. The terms include the spin's multiplicity and the symmetry number, which for a complex and its clusters is that of its donors on the nearest ideal polyhedron, halved if it's chiral and its ligand isn't. A linear complex has the whole molecule's, if that is larger. Other forms, conformers and orbital degeneracy aren't counted. Solutes are at 1 mol/L, and water is the pure liquid.", "stand_ins": "So it searched again, with a closed-shell element standing in for the centre, for the forms of [Co(SO₄)(H₂O)₅]⁺, and for the forms of [Co(SO₄)(OH)(H₂O)₄]. DFT relaxed both results with the real element, and the second was taken if it was clearly lower or a new form.", "energies": "Final energies are single points by PySCF, in the def2-TZVPD basis with density fitting, in SMD's continuum of water at 25 °C, with SMD18's radii for Br and I and at least 2 Å for each metal. Elements past Kr have def2's scalar-relativistic core potentials, and there is no other relativity, no spin–orbit coupling and no counterpoise correction. The second continuum is C-PCM, with 1.2 times the van der Waals radii (1.32 Å for H, and at least 2.4 Å for metals) and no surface tensions. The values in a vacuum are on the same structures. There most ions with two or more negative charges don't bind their last electrons, which only the basis holds in. CCSD(T) is a composite estimate of its basis limit in a vacuum, with ωB97M-V's solvation energy added: Hartree–Fock in quadruple zeta, MP2's correlation extrapolated from triple and quadruple zeta (both by PySCF), and Psi4's DLPNO-CCSD(T) less its local MP2 in triple zeta, with its normal cut-offs, but for a tight one on pairs and looser ones on triples. The bases are jun-cc-pV(n+d)Z for H, B to F and Al to Cl, cc-pwCVnZ for the d block, and aug-cc-pwCVnZ less its highest diffuse shell for the heavier p block, with core potentials from Cu on. The d block's outer cores and the heavier p block's d shells are correlated, and other cores are frozen. On 14 small reactions of ours, the local approximation was 0.014 eV (0.6% of their mean size) from canonical CCSD(T) on average, and at most 0.04 eV (3%), and bound every complex a little too weakly.", "water": "With outer waters, a water molecule's chemical potential is the step from (H₂O)₁₂ to (H₂O)₁₃, by the means of about 16 searches of each. Without them, it's that of one molecule in the continuum, at 55.34 mol/L.", "protons": "With outer waters, the proton's chemical potential is calculated, as the step from (H₂O)₁₂ to H⁺(H₂O)₁₂. Without them it isn't calculated: its hydration free energy is −1112.5 kJ/mol, which Tissandier and colleagues derived from measurements (as given by Kelly, Cramer and Truhlar, J. Phys. Chem. B 111, 408).", "properties": "Charges, spins and Wiberg's bond orders are of ωB97M-V's orbitals in SMD, in intrinsic atomic orbitals that are built on the free atoms' Hartree–Fock orbitals. The frontier levels are that calculation's too, where the lowest empty one is often a diffuse state, and the dipole is about the centre of mass.", "tests": "Of 464 species that were searched again with twice the starts, 13 came out over 14 kJ/mol lower with outer waters, which is 2.5 powers of ten in a constant, and 13 as much higher. The largest fall was 25 kJ/mol. Of 925 searches of outer waters on ions that had several, 1 ended over 25 kJ/mol above their middle one, or the lower of two. Such a stray is left out, but wouldn't be noticed in a complex with a ligand, which nearly always has only one. In 189 reactions with no outer waters, ωB97M-V/def2-QZVPPD was 2.9 kJ/mol from the main method on average (4.2% of their free energies' mean size). In 189 reactions with no outer waters, ωB97M-V by Psi4 was 0.9 kJ/mol from the main method on average (1.3% of their free energies' mean size).", "runs": "The runs below include those on rival forms, whose warnings needn't apply to the forms that are used."}, "results": [{"model": "with 12 outer waters", "equation": "[Co(SO₄)(H₂O)₅]⁺ ⇌ [Co(SO₄)(OH)(H₂O)₄] + H⁺", "known_error": "Against 183 pKa values of complexes and oxoacids that were measured, or follow from measured constants, ωB97M-V's values with 12 outer waters were 1.6 powers of ten off on average (26% of their mean size), with a mean error of −0.3. The other methods' average misses were: PBE0-D3(BJ) 2.2, r²SCAN-D4 2.6, CCSD(T) 2.1 (on 81). Between like-charged cases that differ only in the ion or the ligand, the 1548 changes were off by 55% of their measured mean size, and 90% of the 1221 of a power of ten or more had the right sign. Within one oxidation state, the 563 changes were off by 80% of their measured mean size, and 85% of the 362 of a power of ten or more had the right sign. The check of ωB97M-V, whose marks were 2 powers of ten, 50% and 85%, was missed. For the 50 with this case's charges, the mean error was −0.1, with a standard deviation of 2.5. Too few have this ion or this ligand to give an error for those.", "scatter": "Independent searches of one solute's outer waters scatter by about 6 kJ/mol, which here is a standard deviation of about 1.4 in the value.", "pKa": {"ωB97M-V": 5.4, "PBE0-D3(BJ)": 4.1, "r²SCAN-D4": 3.0, "CCSD(T)": 5.3}, "agreement": "The 4 methods agree in sign, and span 2.4, or 44% of ωB97M-V's value. They share the structures and the model of the water, whose errors aren't in that spread."}, {"model": "with no outer waters", "equation": "[Co(SO₄)(H₂O)₅]⁺ ⇌ [Co(SO₄)(OH)(H₂O)₄] + H⁺", "known_error": "Against 184 pKa values of complexes and oxoacids that were measured, or follow from measured constants, ωB97M-V's values with no outer waters were 3.7 powers of ten off on average (61% of their mean size), with a mean error of −1.6. The other methods' average misses were: PBE0-D3(BJ) 3.7, r²SCAN-D4 3.6, LC-ωPBE-D3(BJ) 3.8, CCSD(T) 4.3 (on 98). Between like-charged cases that differ only in the ion or the ligand, the 1583 changes were off by 91% of their measured mean size, and 87% of the 1256 of a power of ten or more had the right sign. Within one oxidation state, the 564 changes were off by 118% of their measured mean size, and 85% of the 363 of a power of ten or more had the right sign. The check of ωB97M-V, whose marks were 2 powers of ten, 50% and 85%, was missed. For the 50 with this case's charges, the mean error was −2.6, with a standard deviation of 3.1. Too few have this ion or this ligand to give an error for those.", "pKa": {"ωB97M-V": -2.7, "PBE0-D3(BJ)": 0.0, "r²SCAN-D4": -1.3, "LC-ωPBE-D3(BJ)": -0.2, "CCSD(T)": -1.1}, "agreement": "The 5 methods agree in sign, and span 2.7, or 100% of ωB97M-V's value. They share the structures and the model of the water, whose errors aren't in that spread.", "in_another_continuum": {"ωB97M-V in C-PCM": -7.1}}], "free_energy's_parts_kJ_per_mol": {"ωB97M-V energy in a vacuum": 831.7, "ωB97M-V SMD solvation": 323.6, "the protons' cited hydration": -1112.5, "B3LYP-D4 nuclear motion, with spin and symmetry": -58.2, "total with no outer waters": -15.4, "ωB97M-V change to the model with outer waters": 46.3, "total with 12 outer waters": 30.8}, "species": [{"species": "[Co(SO₄)(H₂O)₅]⁺", "spin": "singlet", "spins_tried": ["singlet", "quintet"], "coordination_number": 6, "shape": "octahedral", "opposite_each_other": ["H₂O and H₂O", "H₂O and H₂O", "H₂O and sulfuryl O of SO₄"], "bonds_to_the_centre": [{"donor": "sulfuryl O of SO₄", "B3LYP-D4_lengths_Å": [1.884], "ωB97M-V_bond_orders": [0.45]}, {"donor": "H₂O", "B3LYP-D4_lengths_Å": [1.915, 1.916, 1.927, 1.927, 1.942], "ωB97M-V_bond_orders": [0.38, 0.38, 0.34, 0.34, 0.31]}], "ωB97M-V_charges_e": {"Co": 1.5, "SO₄": -1.44, "H₂O, on average": 0.19}, "most_positive_proton": {"on": "O", "ωB97M-V_charge_e": 0.455, "B3LYP-D4_bond_length_Å": 0.975}, "ωB97M-V_levels_eV": {"highest filled": -10.501, "lowest empty": -1.07}, "ωB97M-V_dipole_D": 27.26, "ωB97M-V_SMD_solvation_energy_kJ_per_mol": -555.7, "CCSD_T1_diagnostic": 0.0286, "B3LYP-D4_zero_point_energy_kJ_per_mol": 392.1, "symmetry_number": 4, "searched": {"relaxations by the learned potential": 1320, "constitutions ranked by DFT": 57, "forms that DFT began to relax": 29}, "other_forms": [{"form": "[Co(SO₄)(H₂O)₄]⁺", "spin": "singlet", "shape": "octahedral", "donors": {"sulfuryl O of SO₄": 2, "H₂O": 4}, "free_energy_above_it_with_no_outer_waters_kJ_per_mol": {"ωB97M-V": -1.4, "PBE0-D3(BJ)": 2.8, "r²SCAN-D4": 4.8, "LC-ωPBE-D3(BJ)": -3.2}}, {"form": "[Co(HSO₄)(OH)(H₂O)₄]⁺", "spin": "quintet", "shape": "octahedral", "donors": {"sulfuryl O of HSO₄": 1, "H₂O": 4, "OH": 1}, "the_ligands'_movable_protons_are_on": {"sulfuryl O": 1}, "free_energy_above_it_with_no_outer_waters_kJ_per_mol": {"ωB97M-V": 41.1, "PBE0-D3(BJ)": 7.5, "r²SCAN-D4": 35.4, "LC-ωPBE-D3(BJ)": 37.7}}], "B3LYP-D4_harmonic_wavenumbers_cm⁻¹": "32 98 132 135 159 196 204 215 225 238 251 259 281 291 299 327 416 424 435 445 448 464 495 505 516 566 614 638 641 652 712 783 810 818 842 855 885 994 1020 1064 1108 1209 1569 1595 1610 1612 1624 2997 3023 3684 3688 3700 3728 3731 3756 3764 3767", "B3LYP-D4_atoms_Å": "Co 0.000 0.000 0.000; O -0.589 -1.102 -1.411; S -2.086 -1.277 -1.806; O -2.101 -2.209 -2.916; O -2.781 -1.785 -0.604; O -2.586 0.068 -2.166; O 1.155 -1.452 0.520; O 1.293 0.736 -1.225; O 0.791 1.060 1.422; O -1.317 -0.660 1.226; O -1.196 1.428 -0.446; H 1.201 -2.127 -0.182; H 2.220 0.614 -0.948; H -0.707 2.184 -0.820; H 0.174 1.200 2.164; H -0.916 -1.301 1.841; H -1.820 1.106 -1.170; H 2.073 -1.183 0.709; H 1.063 1.951 1.137; H -2.003 -1.171 0.692; H 1.209 0.295 -2.091", "forms_compared_with_outer_waters": {"about": "Each is from its own search, and as DFT left it. Their free energies are by ωB97M-V and the learned potential's vibrations, and are unsure by about 10 kJ/mol. ", "forms": [{"form": "[Co(SO₄)(H₂O)₅]⁺", "spin": "singlet", "shape": "octahedral", "donors": {"sulfuryl O of SO₄": 1, "H₂O": 5}, "free_energy_kJ_per_mol": 0}, {"form": "[Co(SO₄)(H₂O)₄]⁺", "spin": "singlet", "shape": "octahedral", "donors": {"sulfuryl O of SO₄": 2, "H₂O": 4}, "free_energy_kJ_per_mol": 26}]}, "its_clusters_with_outer_waters": [{"hydrogen_bonds_given_to_the_outer_waters": 8, "hydrogen_bonds_taken_from_them": 5, "ωB97M-V_charge_on_them_e": 0.57, "B3LYP-D4_bonds_to_the_centre_Å": {"sulfuryl O of SO₄": [1.91], "H₂O": [1.898, 1.91, 1.928, 1.93, 1.941]}, "ωB97M-V_chemical_potential_less_that_with_no_outer_waters_kJ_per_mol": -75.5}], "the_first_cluster's_B3LYP-D4_atoms_Å": "Co 0.000 0.000 0.000; O -0.795 -1.300 -1.152; S -2.212 -1.865 -1.044; O -2.363 -2.807 -2.151; O -2.324 -2.526 0.275; O -3.156 -0.729 -1.140; O 1.586 -1.063 -0.031; O 0.474 0.960 -1.567; O 0.934 1.320 1.049; O -0.566 -0.936 1.604; O -1.618 1.040 0.159; H 1.621 -1.781 -0.728; H 1.415 1.280 -1.645; H -1.585 1.884 -0.380; H 0.549 1.371 1.973; H 0.142 -1.563 1.965; H -2.363 0.525 -0.249; H 2.430 -0.547 -0.025; H 0.829 2.240 0.645; H -1.311 -1.538 1.353; H 0.274 0.464 -2.419; O 0.061 -0.066 -3.955; H 0.026 -1.051 -3.963; H 0.956 0.182 -4.294; O -0.112 -2.817 -3.743; H -0.972 -2.911 -3.272; H -0.152 -3.414 -4.505; O 0.638 3.705 -0.026; H 1.406 3.910 -0.582; H -0.110 3.587 -0.654; O -1.677 3.136 -1.485; H -2.435 3.728 -1.362; H -1.926 2.521 -2.227; O -0.264 1.246 3.414; H 0.306 1.079 4.181; H -0.634 0.375 3.177; O 2.964 1.817 -1.977; H 3.419 1.473 -1.171; H 3.056 2.781 -1.945; O -2.388 1.193 -3.258; H -1.565 0.790 -3.605; H -2.729 0.538 -2.618; O 1.592 -3.154 -1.640; H 1.052 -3.082 -2.468; H 2.435 -3.557 -1.897; O 3.625 0.655 0.376; H 4.428 0.472 0.888; H 2.996 1.089 0.984; O 1.022 -2.789 2.553; H 1.968 -2.617 2.428; H 0.775 -3.424 1.830; O 0.062 -4.266 0.471; H 0.587 -3.944 -0.295; H -0.790 -3.792 0.408; O 2.652 0.645 -4.505; H 2.825 1.315 -5.183; H 2.863 1.083 -3.650"}, {"species": "[Co(SO₄)(OH)(H₂O)₄]", "spin": "singlet", "spins_tried": ["singlet", "quintet"], "coordination_number": 6, "shape": "octahedral", "opposite_each_other": ["H₂O and H₂O", "H₂O and OH", "H₂O and sulfuryl O of SO₄"], "bonds_to_the_centre": [{"donor": "sulfuryl O of SO₄", "B3LYP-D4_lengths_Å": [1.904], "ωB97M-V_bond_orders": [0.41]}, {"donor": "OH", "B3LYP-D4_lengths_Å": [1.842], "ωB97M-V_bond_orders": [0.59]}, {"donor": "H₂O", "B3LYP-D4_lengths_Å": [1.925, 1.942, 1.952, 1.981], "ωB97M-V_bond_orders": [0.36, 0.32, 0.29, 0.26]}], "ωB97M-V_charges_e": {"Co": 1.47, "SO₄": -1.51, "OH": -0.55, "H₂O, on average": 0.15}, "most_positive_proton": {"on": "O", "ωB97M-V_charge_e": 0.447, "B3LYP-D4_bond_length_Å": 0.974}, "ωB97M-V_levels_eV": {"highest filled": -10.261, "lowest empty": -0.347}, "ωB97M-V_dipole_D": 18.79, "ωB97M-V_SMD_solvation_energy_kJ_per_mol": -232.1, "CCSD_T1_diagnostic": 0.0278, "B3LYP-D4_zero_point_energy_kJ_per_mol": 355.8, "symmetry_number": 1, "searched": {"relaxations by the learned potential": 660, "constitutions ranked by DFT": 54, "forms that DFT began to relax": 28}, "other_forms": [{"form": "[Co(SO₄)(OH)(H₂O)₃]", "spin": "singlet", "shape": "octahedral", "donors": {"sulfuryl O of SO₄": 2, "OH": 1, "H₂O": 3}, "free_energy_above_it_with_no_outer_waters_kJ_per_mol": {"ωB97M-V": 5.2, "PBE0-D3(BJ)": 8.6, "r²SCAN-D4": 9.2, "LC-ωPBE-D3(BJ)": 3.1}}, {"form": "[Co(SO₄)(OH)(H₂O)₃]", "spin": "quintet", "shape": "octahedral", "donors": {"sulfuryl O of SO₄": 2, "H₂O": 3, "OH": 1}, "free_energy_above_it_with_no_outer_waters_kJ_per_mol": {"ωB97M-V": 15.1, "PBE0-D3(BJ)": -19.4, "r²SCAN-D4": 10.0, "LC-ωPBE-D3(BJ)": 8.3}}], "B3LYP-D4_harmonic_wavenumbers_cm⁻¹": "42 119 131 150 162 193 197 204 209 216 242 251 268 278 291 316 372 407 419 436 448 452 488 490 567 585 610 630 638 666 740 755 764 797 885 936 985 995 1045 1099 1190 1577 1588 1600 1608 3057 3177 3691 3705 3728 3764 3768 3776 3780", "B3LYP-D4_atoms_Å": "Co 0.000 0.000 0.000; O -1.521 -0.614 0.967; S -1.887 -2.103 1.160; O -0.770 -2.736 1.898; O -3.137 -2.132 1.900; O -2.009 -2.697 -0.194; O -1.012 1.325 -0.783; O -0.337 -1.173 -1.488; O 1.195 -1.338 0.840; O 1.543 0.693 -0.974; O 0.404 1.197 1.475; H -1.936 1.142 -0.552; H -1.014 -1.854 -1.183; H -0.778 -0.643 -2.176; H 0.626 -2.003 1.323; H 1.703 -1.842 0.182; H 1.254 1.401 -1.578; H 2.198 1.106 -0.383; H -0.136 1.998 1.343; H 0.111 0.820 2.325", "its_clusters_with_outer_waters": [{"hydrogen_bonds_given_to_the_outer_waters": 6, "hydrogen_bonds_taken_from_them": 7, "ωB97M-V_charge_on_them_e": 0.15, "B3LYP-D4_bonds_to_the_centre_Å": {"sulfuryl O of SO₄": [1.922], "OH": [1.866], "H₂O": [1.932, 1.936, 1.938, 1.97]}, "ωB97M-V_chemical_potential_less_that_with_no_outer_waters_kJ_per_mol": -36.3}], "the_first_cluster's_B3LYP-D4_atoms_Å": "Co 0.000 0.000 0.000; O -1.544 -0.486 1.037; S -1.636 -1.729 1.945; O -0.666 -1.534 3.047; O -3.015 -1.782 2.424; O -1.269 -2.900 1.129; O -1.142 0.786 -1.249; O -0.024 -1.710 -0.898; O 1.290 -0.695 1.317; O 1.532 0.476 -1.087; O 0.087 1.677 0.963; H -1.938 0.224 -1.350; H -0.480 -2.337 -0.275; H -0.557 -1.736 -1.759; H 0.827 -1.072 2.100; H 1.838 -1.429 0.919; H 1.267 0.447 -2.040; H 1.810 1.431 -0.927; H -0.674 2.224 0.705; H -0.016 1.522 1.970; O -3.351 1.625 1.346; H -3.154 2.239 0.604; H -2.667 0.925 1.261; O 2.511 -2.664 -0.002; H 1.825 -2.557 -0.688; H 3.344 -2.418 -0.434; O -2.593 2.961 -0.970; H -2.087 3.784 -1.044; H -1.936 2.210 -1.086; O 2.104 3.021 -0.665; H 1.500 3.399 -1.350; H 1.583 3.042 0.155; O -0.209 1.244 3.498; H -0.412 0.285 3.515; H -1.064 1.696 3.710; O -4.855 -0.659 0.550; H -4.570 0.251 0.779; H -4.322 -1.202 1.165; O -3.575 -0.588 -1.930; H -3.919 0.261 -2.295; H -4.035 -0.705 -1.065; O -4.393 1.931 -2.783; H -3.761 2.431 -2.213; H -4.136 2.144 -3.693; O -1.412 -1.823 -3.118; H -0.965 -1.089 -3.584; H -2.251 -1.431 -2.780; O -2.630 2.477 3.836; H -2.556 3.443 3.868; H -2.952 2.268 2.922; O 0.182 0.506 -3.482; H 0.240 1.298 -4.036; H -0.433 0.734 -2.720; O 0.375 3.799 -2.654; H -0.047 4.668 -2.577; H -0.354 3.163 -2.577"}], "run_times": ["a search by a learned potential (OrbMol-v2, with a cheap continuum), with single points by B3LYP-D4 in C-PCM water in PySCF, 2 runs (21 atoms): 327 to 1,767 s each on 16 vCPUs (AMD EPYC).", "relaxation of the likeliest forms by B3LYP-D4 in C-PCM water, in PySCF, 5 runs (17 to 21 atoms): 742 to 1,404 s each on 8 vCPUs (AMD EPYC, Intel Xeon).", "a search by a learned potential (OrbMol-v2, with a cheap continuum), with single points and forces by B3LYP-D4 in C-PCM water in PySCF, 5 runs (20 to 21 atoms): 332 to 783 s each on 16 vCPUs (AMD EPYC, Intel Xeon).", "a search by a learned potential (OrbMol-v2, with a cheap continuum and a closed-shell stand-in for the centre), with single points and forces by B3LYP-D4 in C-PCM water in PySCF, 2 runs (20 to 21 atoms): 495 to 870 s each on 16 vCPUs (AMD EPYC, Intel Xeon).", "relaxation of the likeliest forms by B3LYP-D4 in C-PCM water, in PySCF, 4 runs (20 to 21 atoms): 482 to 3,722 s each on 16 vCPUs (AMD EPYC, Intel Xeon).", "a search by a learned potential (OrbMol-v2, with a cheap continuum), with single points by B3LYP-D4 in C-PCM water in PySCF (3 atoms): 18 s on 8 vCPUs (AMD EPYC).", "relaxation of the likeliest forms by B3LYP-D4 in C-PCM water, in PySCF (3 atoms): 17 s on 4 vCPUs (AMD EPYC).", "vibrations by B3LYP-D4 in C-PCM water, in PySCF (3 atoms): 5 s on 4 vCPUs (AMD EPYC).", "def2-TZVPD single points in PySCF, in four functionals in SMD water, and in ωB97M-V also in C-PCM and a vacuum, 22 runs (3 to 21 atoms): 11 to 2,307 s each on 4 vCPUs (AMD EPYC, Intel Xeon).", "vibrations by B3LYP-D4 in C-PCM water, in PySCF, 8 runs (17 to 21 atoms): 322 to 767 s each on 16 vCPUs (AMD EPYC, Intel Xeon).", "a search of outer waters by a learned potential (OrbMol-v2, with a cheap continuum), 3 runs (54 to 57 atoms): 820 to 1,260 s each on 32 vCPUs (AMD EPYC, Intel Xeon).", "relaxation with outer waters by B3LYP-D4 in C-PCM water, in PySCF, 3 runs (54 to 57 atoms): 1,188 to 2,077 s each on 16 vCPUs (AMD EPYC, Intel Xeon).", "def2-TZVPD single points in PySCF, in three functionals in SMD water, 3 runs (54 to 57 atoms): 1,129 to 1,478 s each on 32 vCPUs (AMD EPYC, Intel Xeon).", "vibrations with outer waters by B3LYP-D4 in C-PCM water, in PySCF, 6 runs (56 to 57 atoms): 1,874 to 3,100 s each on 32 vCPUs (AMD EPYC, Intel Xeon)."]}